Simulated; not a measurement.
{"formula": "Y3Sb2S", "space_group": "Immm", "property": "electric field gradients and quadrupole couplings", "method": {"name": "r²SCAN+rVV10", "program": "dft", "known_error": "In our tests on 74 crystals, 83 quadrupole couplings of various elements lay typically 10% from the measured ones, and within 25% four times in five, though small ones can be far off."}, "notes": ["The gradients are for atoms at rest. Vzz is the tensor's principal value of largest size. A coupling is the size of eQVzz/h, for the isotope's tabulated quadrupole moment Q (Stone, IAEA, INDC(NDS)-0833, 2021). A site's number counts its element's sites in the structure's order.", "Spin–orbit coupling is left out, which can move the gradients at and beside Sb. In our tests it moved some heavy elements' by next to nothing, and Bi's in Bi₂Se₃ by over half."], "caution": "Some of these results are doubtful; see the notes after them.", "values": {"sites": {"Y1": {"Vzz_1e21_V_per_m2": 8.28, "asymmetry": 0.01}, "Y2": {"Vzz_1e21_V_per_m2": -2.97, "asymmetry": 0.29}, "Sb": {"Vzz_1e21_V_per_m2": -1.12, "asymmetry": 0.72, "Vzz_axis": "along a", "isotope": "121Sb", "quadrupole_coupling_size_MHz": 14.7, "highest_NQR_line_MHz": 4.08}, "S": {"Vzz_1e21_V_per_m2": -1.44, "asymmetry": 0.0, "isotope": "33S", "quadrupole_coupling_size_MHz": 2.41, "highest_NQR_line_MHz": 1.2}}}, "structure": {"cell": {"a": 4.205, "b": 6.013, "c": 12.668}, "sites": [["Y", "2a", 0, 0, 0], ["Y", "4i", 0, 0, 0.3457], ["Sb", "4j", 0.5, 0, 0.1708], ["S", "2d", 0.5, 0, 0.5]], "relaxed_in": "r²SCAN+rVV10", "starting_structure": "a calculated one from the Alexandria database"}, "ground_state": {"method": "r²SCAN+rVV10", "program": "dft", "energy_above_hull_meV_per_atom": 41, "magnetic_order": "none"}, "notes_on_the_results": {"notes": ["At Sb, a coarser mesh of k-points changes the gradient by 9%.", "By Löwdin's projections, Sb's p orbital along the axis of Vzz holds 1.33 electrons, and the two across it 1.33 each on average. These counts move charge from anions to cations, so they compare only between sites with like neighbours, and to about 0.03 electron. In our tests an imbalance of under 0.2 electron followed the gradient poorly.", "At Y1, Y2 and S, a coarser mesh of k-points may change the gradient by up to a quarter, or by 0.04 × 10²¹ V/m² where it is small."]}, "run_times": {"this_property": ["r²SCAN+rVV10 single point with electric field gradients, 2 runs (6 atoms): 6 s (1,125 k-points) and 10 s (2,560 k-points) on 16 vCPUs (AMD EPYC).", "r²SCAN+rVV10 single point (6 atoms, 540 k-points): 24 s on 4 vCPUs (Intel Xeon).", "Together these used 5.9 vCPU-minutes."]}}